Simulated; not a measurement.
{"material": "amorphous Ga₇₂Zr₂₈ oxide", "family": "amorphous oxide semiconductors", "design": {"base": "Ga", "second": "Zr", "second_percent": 28, "third": null, "third_percent": 0, "fourth": null, "fourth_percent": 0}, "nominal_atomic_percent": {"Ga": 27.27, "O": 62.12, "Zr": 10.61}, "method": "One cell of this glass, which learned potentials quenched from the melt and DFT then relaxed. One cell's values scatter about the glass's. Springs kept the hot anions from pairing. So fast a quench leaves more disorder than a real glass has, and the composition may really crystallise or unmix. VASP then calculated the cells in r²SCAN+rVV10 at one k-point, without spin. A cell counts as relaxed if no force is over 0.15 eV/Å. A learned potential proposes how the ions follow a strain or a field, and directions in which it slides are pinned. That can leave one cell's modulus a fifth too high. The moduli are Voigt's averages, an upper bound. Neighbours are counted within 1.32 times the cation's usual distance to its three nearest anions, and their means are over the cations. The mean bond length averages each kind of bond's median. The formation energy is from the elements' crystals and molecules, whose runs had their own cutoff and k-meshes, with no correction. The electrons' responses are plain r²SCAN's. The spectrum is of independent electrons on a finer mesh, with the empty bands raised by HSE06's shift. Tauc's line is fitted where α is 30,000 to 200,000 per cm, and no gap is given where it ends well below the cells' lowest transitions. The index is at 633 nm, from ε∞ in a finite field, with that spectrum's dispersion.", "check_against_measurements": {"summary": "Against measurements on dense films and bulk glasses of oxides and oxynitrides, this method's mean error, and its root-mean-square error in a change, were: density 1% low and 5% (45 cases); Young's modulus 18% low and 21% (29 cases); index 1% high and 3% (34 cases); dielectric constant κ 3% low and 37% (76 cases); Tauc gap 13% low and 23% (31 cases, and 1 with no value). Over amorphous materials of all sorts, they were 1% high and 2% for 50 bond lengths, and 1% high and 13% for 53 coordination numbers. No formation energy or thermal conductivity was compared.", "properties": {"density": {"bar": "met", "least_change_taken_as_resolved": "12%"}, "Young's modulus": {"bar": "missed, with an error in a change of 21% (23% among films), against a bar of 11% and 64% for predicting no change", "least_change_taken_as_resolved": "26%"}, "refractive index": {"bar": "missed, with an error in a change of 4.1% among films, against a bar of 3.5% and 19% for predicting no change", "least_change_taken_as_resolved": "7%"}, "dielectric constant κ": {"bar": "missed, with an error in a change of 37% (45% among films), against a bar of 15% and 90% for predicting no change", "least_change_taken_as_resolved": "57%"}, "mean bond length": {"bar": "missed, with an error in a change of 2.7% among films, against a bar of 2% and 22% for predicting no change", "least_change_taken_as_resolved": "4%"}, "mean coordination number": {"bar": "missed, with an error in a change of 13% (15% among films), against a bar of 10% and 69% for predicting no change", "least_change_taken_as_resolved": "17%"}}}, "atoms_in_the_cell": {"Ga": 28, "O": 64, "Zr": 11}, "density_g_per_cm3": 4.975, "youngs_modulus_gpa": 102.633, "mean_coordination": 4.974, "mean_bond_length_angstrom": 1.983, "formation_energy_ev_per_atom": -2.492, "static_dielectric_constant": 12.259, "refractive_index": 1.929, "tauc_gap_ev": 4.275, "bulk_modulus_gpa": 89.283, "shear_modulus_gpa": 39.221, "electronic_dielectric_constant": 3.612, "hse06_gap_between_levels_at_gamma_ev": 4.199, "failures": [], "structure_from_the_learned_potential": {"cubic_cell_side_angstrom": 11.012, "positions_angstrom": {"Ga": [[0.264, 10.987, 6.08], [2.483, 9.146, 8.131], [8.757, 5.329, 1.395], [0.425, 9.288, 10.057], [5.115, 5.836, 3.84], [3.446, 0.678, 1.788], [3.888, 5.919, 6.956], [6.785, 0.028, 1.814], [8.314, 8.8, 10.688], [3.437, 8.126, 5.259], [1.044, 6.056, 0.038], [10.325, 5.054, 4.16], [9.599, 0.398, 8.981], [9.318, 2.885, 6.163], [0.256, 3.465, 1.463], [4.354, 3.143, 5.309], [2.888, 8.549, 0.707], [3.41, 4.973, 9.452], [1.276, 9.858, 3.211], [6.394, 6.674, 8.896], [6.642, 8.861, 4.283], [6.927, 3.308, 0.658], [9.011, 2.271, 2.879], [1.523, 1.527, 10.036], [10.365, 7.858, 1.901], [5.542, 9.302, 7.07], [0.006, 6.87, 7.934], [0.352, 7.699, 5.042]], "O": [[2.641, 2.55, 5.85], [10.267, 3.907, 7.587], [5.1, 3.006, 0.984], [7.984, 8.102, 5.316], [4.559, 7.993, 0.482], [10.518, 9.187, 5.739], [6.864, 10.644, 3.682], [5.934, 7.642, 3.168], [1.847, 10.641, 7.04], [8.596, 9.82, 9.136], [7.064, 10.346, 6.604], [2.28, 9.105, 10.054], [4.435, 5.846, 2.083], [1.925, 8.481, 4.333], [0.193, 0.122, 9.935], [6.502, 5.698, 4.993], [4.167, 10.074, 7.885], [5.084, 1.475, 5.481], [7.199, 5.184, 8.054], [8.663, 7.112, 1.692], [4.531, 4.005, 3.762], [4.61, 6.24, 8.745], [7.177, 7.296, 10.397], [1.687, 3.846, 2.498], [11.001, 1.967, 5.87], [2.797, 1.924, 0.51], [6.86, 5.087, 1.463], [9.225, 2.102, 9.233], [9.068, 4.704, 5.476], [10.691, 5.143, 0.859], [4.868, 4.182, 6.758], [10.678, 6.751, 3.597], [9.728, 0.028, 7.167], [0.736, 4.106, 4.835], [7.585, 2.446, 6.824], [9.217, 7.229, 7.579], [0.567, 6.346, 6.283], [3.822, 6.323, 5.114], [7.312, 9.487, 1.036], [1.319, 7.535, 1.086], [0.546, 8.59, 8.326], [10.811, 1.978, 2.535], [1.148, 0.233, 4.392], [1.667, 2.33, 8.259], [8.53, 4.103, 10.971], [8.559, 1.886, 4.583], [9.381, 4.143, 2.774], [3.096, 0.68, 9.449], [0.212, 5.762, 9.388], [5.015, 9.082, 5.282], [10.653, 9.436, 2.686], [6.642, 2.438, 10.014], [7.651, 1.775, 1.732], [2.606, 10.033, 1.901], [0.409, 2.874, 10.726], [5.165, 1.499, 8.148], [6.62, 7.892, 7.54], [2.624, 5.089, 0.056], [2.466, 5.037, 7.832], [3.107, 7.765, 7.051], [4.414, 3.509, 9.435], [10.119, 8.463, 11.011], [5.112, 0.343, 1.019], [3.171, 1.798, 3.176]], "Zr": [[3.62, 3.975, 1.885], [8.817, 9.137, 7.006], [7.833, 6.148, 6.238], [1.371, 2.259, 4.031], [6.212, 3.261, 8.158], [1.141, 3.794, 6.869], [4.691, 1.682, 10.331], [6.103, 7.092, 1.266], [6.939, 0.941, 5.442], [3.282, 1.063, 7.459], [9.994, 3.824, 9.649]]}}, "structure_relaxed_by_dft": {"cubic_cell_side_angstrom": 10.992, "positions_angstrom": {"Ga": [[0.256, 10.986, 6.07], [2.476, 9.143, 8.111], [8.736, 5.335, 1.389], [0.423, 9.276, 10.048], [5.107, 5.835, 3.815], [3.449, 0.688, 1.795], [3.898, 5.906, 6.934], [6.779, 0.02, 1.813], [8.304, 8.759, 10.673], [3.437, 8.117, 5.24], [1.05, 6.062, 0.045], [10.309, 5.044, 4.144], [9.566, 0.409, 8.979], [9.298, 2.877, 6.156], [0.215, 3.48, 1.477], [4.347, 3.132, 5.279], [2.907, 8.54, 0.705], [3.397, 4.951, 9.432], [1.267, 9.848, 3.198], [6.397, 6.641, 8.89], [6.65, 8.838, 4.279], [6.907, 3.303, 0.675], [9.009, 2.224, 2.878], [1.513, 1.549, 10.021], [10.335, 7.845, 1.908], [5.537, 9.278, 7.071], [0.01, 6.855, 7.921], [0.352, 7.687, 5.031]], "O": [[2.63, 2.555, 5.838], [10.243, 3.918, 7.562], [5.085, 2.987, 0.989], [7.996, 8.077, 5.308], [4.58, 7.997, 0.444], [10.5, 9.181, 5.728], [6.863, 10.624, 3.682], [5.919, 7.623, 3.167], [1.842, 10.637, 7.025], [8.579, 9.792, 9.127], [7.065, 10.316, 6.607], [2.28, 9.085, 10.033], [4.42, 5.844, 2.046], [1.919, 8.466, 4.313], [0.184, 0.132, 9.933], [6.463, 5.7, 5.018], [4.156, 10.072, 7.86], [5.059, 1.452, 5.481], [7.211, 5.151, 8.052], [8.616, 7.116, 1.727], [4.537, 4.004, 3.734], [4.611, 6.218, 8.735], [7.195, 7.242, 10.394], [1.667, 3.845, 2.498], [10.984, 1.967, 5.857], [2.796, 1.936, 0.511], [6.843, 5.072, 1.501], [9.19, 2.12, 9.204], [9.028, 4.683, 5.436], [10.659, 5.182, 0.871], [4.855, 4.16, 6.746], [10.653, 6.746, 3.578], [9.694, 0.042, 7.157], [0.733, 4.096, 4.823], [7.561, 2.433, 6.811], [9.202, 7.208, 7.581], [0.559, 6.318, 6.261], [3.798, 6.308, 5.086], [7.292, 9.452, 1.036], [1.338, 7.536, 1.103], [0.533, 8.59, 8.303], [10.806, 1.939, 2.527], [1.156, 0.239, 4.384], [1.668, 2.354, 8.247], [8.495, 4.116, 10.938], [8.538, 1.871, 4.582], [9.395, 4.104, 2.741], [3.081, 0.684, 9.427], [0.225, 5.745, 9.374], [5.02, 9.07, 5.271], [10.618, 9.449, 2.659], [6.636, 2.42, 10.007], [7.642, 1.758, 1.723], [2.612, 10.022, 1.898], [0.383, 2.894, 10.713], [5.169, 1.476, 8.141], [6.615, 7.855, 7.525], [2.611, 5.058, 0.066], [2.455, 5.051, 7.814], [3.117, 7.755, 7.039], [4.42, 3.498, 9.422], [10.11, 8.407, 10.991], [5.108, 0.33, 1.016], [3.185, 1.824, 3.174]], "Zr": [[3.594, 3.966, 1.865], [8.816, 9.122, 7.008], [7.827, 6.136, 6.23], [1.369, 2.255, 4.02], [6.207, 3.245, 8.159], [1.143, 3.811, 6.852], [4.69, 1.656, 10.313], [6.099, 7.073, 1.266], [6.923, 0.926, 5.444], [3.282, 1.069, 7.434], [9.96, 3.843, 9.623]]}}, "run_times": ["melt and quench on the learned potential PET-MAD-S 1.6 (with VASP's single points, to correct its pressure), 6 runs (100 to 103 atoms): 1,911 to 4,071 s each on 16 vCPUs (AMD EPYC, Intel Xeon).", "r²SCAN+rVV10 relaxation in VASP, 6 runs (100 to 103 atoms): 550 to 1,011 s each on 16 vCPUs (AMD EPYC, Intel Xeon).", "r²SCAN response to a field in VASP, 4 runs (103 atoms): 1,505 to 1,764 s each on 16 vCPUs (AMD EPYC, Intel Xeon).", "r²SCAN+rVV10 force constants in VASP, 4 runs (103 atoms): 1,282 to 1,370 s each on 16 vCPUs (AMD EPYC, Intel Xeon).", "r²SCAN+rVV10 elastic constants in VASP, 6 runs (100 to 103 atoms): 1,629 to 2,778 s each on 16 vCPUs (AMD EPYC, Intel Xeon).", "HSE06 levels in VASP, 4 runs (103 atoms): 326 to 528 s each on 16 vCPUs (AMD EPYC, Intel Xeon).", "r²SCAN optical spectrum in VASP, 4 runs (103 atoms): 1,806 to 2,201 s each on 16 vCPUs (AMD EPYC, Intel Xeon)."]}